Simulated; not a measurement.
{"title": "NF₃ breaking its N–F bond, on bare Ni(111)", "sort": "an etchant's dissociation", "process": "chemical etching, by neutral molecules or atoms in a vacuum, with no ions, light or solvent", "equation": "the surface + NF₃(g) → 2 F (each on 3 Ni) + NF (on 3 Ni)", "notation": "A star marks an atom that is bound to the rest of the solid, a dot a dangling bond, and (g) one molecule or atom in the gas.", "surface": "bare Ni(111).", "molecules": ["NF₃, nitrogen trifluoride"], "series": [{"series": "A molecule breaks one of its bonds on a bare surface (the surface: bare Ni(111))", "what_changes": "the etchant", "here": "NF₃"}, {"series": "A molecule breaks one of its bonds on a bare surface (the etchant: NF₃)", "what_changes": "the surface and its site", "here": "bare Ni(111)"}], "method": {"slab": "The slab was cut from the bulk crystal, with 4 atomic layers. The lowest 2 are held at the bulk's places. For this record DFT relaxed all but the 32 held atoms of the slab's 64 (Ni₆₄), in a periodic cell of 9.80 by 9.80 Å at 120° (0.83 nm²) that is 22.5 Å high.", "dft": "Plane-wave PAW DFT, with a cutoff of 570 eV (around which the plane waves fade out), a 3×3 mesh of k-points shifted from Γ by 0.5 and 0.5 of a step, Gaussian smearing of 0.2 eV and a dipole correction. Each gas is one molecule in a box, at the same cutoff. Structures were converged on r²SCAN+rVV10's own forces, to 0.03 eV/Å unless a doubt says otherwise, by our optimiser, in which a learned potential only chooses the next point. Each energy is then a single point with a search for lower electronic states, magnetic ones included. That search keeps the metal's magnetic order.", "search": "Paths were searched with the potential PET-MAD (PET-MAD-S 1.6, learned from r²SCAN without spin), with D3(BJ) added. From 2 choices of reacting atoms it relaxed 112 poses with the bonds half made, tried to climb from 16 of them to saddles, and drove the bonds from 10 other starts, and found 15 paths, repeats included. The choices were of these sorts: with only F drawn to Ni; with F drawn to Ni and N to Ni. 4 of the lowest paths were then tried in DFT. The record gives one that runs downhill from the gas if there is one, and otherwise the lowest, preferring those without side reactions. Each saddle has a negative curvature in DFT, and was followed down on both sides. A lower path, or another reaction altogether, may exist. Any barrier between the gas and the path's start wasn't searched for in DFT. Beside those counts, a second search from 37 new starts, with another learned potential, offered DFT no further path. The lowest product was sought from poses of the whole gas, and then by 1085 relaxations in another learned potential, with the fragments set down at random sites or as in like cases' products. DFT relaxed 12 of the forms that those searches gave. The times that are listed leave out those searches' runs on the potentials.", "zero_point_terms": "They are harmonic, from the vibrations of 5 atoms at and around the reacting bonds, with all the others held.", "warnings": "The optimiser's points go through the program's interface for dynamics, which can warn of a trajectory's energy whenever the search jumps to an unrelated structure. A real change of electronic state at a given structure shows against its single point, and is then listed as a doubt."}, "known_errors": ["This sort of step hasn't been checked against measurements. Where 17 saddles from the same search were set against experiments, mostly for small molecules on silicon and metals, r²SCAN+rVV10's energy from the gas was off by 0.38 eV on average (70% of their mean size), and too low in 16. In a related check of 14 measured bonds of H, O, Cl and I atoms to metals, r²SCAN+rVV10 overbound by a mean 12% (28% in the four with a halogen), where RPBE erred by 5%.", "In a random 44 steps with a whole barrier, a harder search from another seed moved that by a mean 0.04 eV (3%), and lowered no highest saddle by over 0.05 eV, but in two it found only a barrier 0.3 or 0.5 eV (5 or 48%) higher. Of eight with a partial or stray path, it lowered one by 1.05 eV (75% of those barriers' mean). Of 11 with no barrier, it gave a saddle in one. ", "Energies are electronic ones, extrapolated to no smearing, with no zero-point, thermal or entropy terms and no spin–orbit coupling. They hold for this slab and coverage, and the slab's size wasn't varied for this case."], "doubts": ["Some of these results are doubtful; see the notes after them."], "reacting_bonds": {"mechanism_searched": "One N–F bond parts. The halves were drawn towards open atoms of the surface, but are free to end anywhere, or to part further.", "site_and_mechanism": "with only F drawn to Ni", "bonds_to_break": ["F66–N65"], "pairs_that_the_search_drew_together": ["Ni49–F66"]}, "outcome": "One saddle was found on the path. The lowest product found with the same fragments as the path's end is another form of 2 F (each on 3 Ni) + NF (on 3 Ni). DFT also met a lower product, in which more of the gas's bonds have parted, for a reaction energy of -8.43 eV in r²SCAN+rVV10. A separate search gave no usable product with just one of the gas's bonds parted.", "values": [{"quantity": "barrier", "definition": "The energy of the saddle less that of the path's start.", "eV": {"r²SCAN+rVV10": 0.06, "rev-vdW-DF2": 0.02, "RPBE": 0.08}, "agreement": "The slab's 2 methods with dispersion span 0.04 eV.", "zero_point_term_to_add_eV": {"r²SCAN+rVV10": -0.04}}, {"quantity": "saddle's energy from the gas", "definition": "The energy of the saddle less that of the reactants apart. It's negative where the saddle lies below the gas's level.", "eV": {"r²SCAN+rVV10": -0.37, "rev-vdW-DF2": -0.24, "RPBE": 0.5}, "zero_point_term_to_add_eV": {"r²SCAN+rVV10": -0.04}}, {"quantity": "reverse barrier", "definition": "The energy of the saddle less that of the path's end.", "eV": {"r²SCAN+rVV10": 5.65, "rev-vdW-DF2": 4.7, "RPBE": 4.33}, "agreement": "The slab's 2 methods with dispersion span 0.95 eV, or 17% of r²SCAN+rVV10's value.", "zero_point_term_to_add_eV": {"r²SCAN+rVV10": -0.01}}, {"quantity": "largest rise", "definition": "Each method's own largest rise from one state to a later one, between the reactants and the products, among the states that it calculated. In r²SCAN+rVV10 it's from the path's start to the saddle.", "eV": {"r²SCAN+rVV10": 0.06, "rev-vdW-DF2": 0.02, "RPBE": 0.5}, "agreement": "The slab's 2 methods with dispersion span 0.04 eV.", "zero_point_term_to_add_eV": {"r²SCAN+rVV10": -0.04}}, {"quantity": "adsorption energy", "definition": "The energy of the path's start less that of the reactants apart. It's negative where the gas binds, before it reacts. Only places near the reacting sites were searched.", "eV": {"r²SCAN+rVV10": -0.44, "rev-vdW-DF2": -0.26, "RPBE": 0.42}, "zero_point_term_to_add_eV": {"r²SCAN+rVV10": 0.0}}, {"quantity": "reaction energy", "definition": "The energy of the path's end less that of the reactants apart. It's negative where the step releases energy. The product is the minimum in which this path ends, and may not be the lowest.", "eV": {"r²SCAN+rVV10": -6.03, "rev-vdW-DF2": -4.94, "RPBE": -3.83}, "zero_point_term_to_add_eV": {"r²SCAN+rVV10": -0.02}}, {"quantity": "reaction energy to the lowest product found", "definition": "The energy of splitting into the same fragments, to the lowest product of a separate search over sites and conformers, which a learned potential proposed and DFT relaxed. No path to that product was calculated. This case's series take this value. In it N65 is bonded to F68, Ni58, Ni57 and Ni62; F66 is bonded to Ni59, Ni60 and Ni64; F67 is bonded to Ni63, Ni52 and Ni51.", "eV": {"r²SCAN+rVV10": -6.12, "rev-vdW-DF2": -5.06, "RPBE": -3.98}}], "rate_constants": {"about": "log₁₀ of rates in s⁻¹ over one saddle at one site, by harmonic transition-state theory. Each takes its method's energies, and r²SCAN+rVV10's quantum vibrations of the atoms that the zero-point terms cover, with those under 50 cm⁻¹ raised to that. The spread is that of the methods with dispersion. It isn't the whole error, since tunnelling, other paths, anharmonic motion and the other atoms' entropy are left out. None is given where a barrier is too low for the theory, or from a molecule that the method binds by under 3kT. They haven't been checked against measurements, and aren't rates of growth or etching.", "tables": [{"of": "From the gas over the saddle. It's for a free site and an ideal gas at 1 Torr, and holds while adsorbed molecules mostly desorb again. None is given where they would mostly fill the site.", "rates": [{"celsius": 250, "log10_per_second": {"r²SCAN+rVV10": null, "rev-vdW-DF2": 4.1, "RPBE": -3.1}}, {"celsius": 600, "log10_per_second": {"r²SCAN+rVV10": 4.2, "rev-vdW-DF2": 3.5, "RPBE": -0.8}, "spread_in_decades": 0.7}]}, {"of": "Backwards from the path's end over the saddle.", "rates": [{"celsius": 25, "log10_per_second": {"r²SCAN+rVV10": -81.8, "rev-vdW-DF2": -65.7, "RPBE": -59.5}, "spread_in_decades": 16.1}, {"celsius": 250, "log10_per_second": {"r²SCAN+rVV10": -40.7, "rev-vdW-DF2": -31.5, "RPBE": -27.9}, "spread_in_decades": 9.2}, {"celsius": 600, "log10_per_second": {"r²SCAN+rVV10": -18.8, "rev-vdW-DF2": -13.3, "RPBE": -11.2}, "spread_in_decades": 5.5}]}]}, "states": {"about": "All of these are r²SCAN+rVV10's, unless a key names another method. An atom's number is its place in the cell, and a bonded neighbour is any atom within about 1.3 times the sum of the covalent radii, which at a saddle can be a mere contact. Energies count from the surface before the step, with any arriving gas far away. An imaginary wavenumber is from DFT's curvature along a direction that the optimiser's model gave, so its size is a lower limit. Atoms' moments are Hirshfeld's. Where a molecule has no bound empty level, its LUMO is a state of its box. A d band's centre is taken from 10 eV below the Fermi level to 5 eV above. The dipole is the whole cell's, and is positive where its positive end is on top.", "in_order": [{"state": "the surface before the step", "is": "a minimum", "bonded_neighbours_Å": {"Ni49": "9 Ni at 2.44 to 2.45"}, "bader_charges_e": {"Ni49": -0.03}, "moments_muB": {"cell": 50.64, "Ni49": 0.81}, "work_function_eV": 4.99, "d_band_centres_from_the_fermi_level_eV": {"Ni49": -1.93}, "cell's_moment_by_method_muB": {"r²SCAN+rVV10": 50.6, "rev-vdW-DF2": 41.1, "RPBE": 41.9}, "dipole_e_Å": 0.0}, {"state": "the arriving gas", "is": "a molecule of NF₃", "lengths_Å": {"F66–N65": 1.38}, "bonded_neighbours_Å": {"N65": "F67 1.38, F68 1.38, F66 1.38", "F66": "N65 1.38"}, "bader_charges_e": {"N65": 0.88, "F66": -0.29}, "homo_lumo_gap_eV": {"r²SCAN+rVV10": 8.08}}, {"state": "the path's start", "is": "a minimum", "energy_eV": -0.44, "lengths_Å": {"F66–N65": 1.4, "Ni49–F66": 2.87}, "bonded_neighbours_Å": {"Ni49": "N65 1.96, 9 Ni at 2.48 to 2.55", "N65": "F66 1.40, F68 1.40, F67 1.40, Ni49 1.96", "F66": "N65 1.40"}, "bader_charges_e": {"Ni49": 0.11, "N65": 0.72, "F66": -0.29, "sum over the atoms from the gas": -0.14}, "moments_muB": {"cell": 50.36, "Ni49": 0.66, "N65": 0.0, "F66": 0.0}, "work_function_eV": 4.72, "dipole_e_Å": 0.12, "other_bonds_since_the_reactants": "Ni49–N65 formed"}, {"state": "the saddle", "is": "a saddle", "energy_eV": -0.37, "lengths_Å": {"F66–N65": 1.56, "Ni49–F66": 2.84}, "imaginary_wavenumber_per_cm": 270, "bonded_neighbours_Å": {"Ni49": "N65 1.84, 9 Ni at 2.47 to 2.54", "N65": "F68 1.39, F67 1.39, F66 1.56, Ni49 1.84", "F66": "N65 1.56"}, "bader_charges_e": {"Ni49": 0.11, "N65": 0.62, "F66": -0.36, "sum over the atoms from the gas": -0.3}, "moments_muB": {"cell": 50.24, "Ni49": 0.51, "N65": -0.01, "F66": 0.01}, "work_function_eV": 4.94, "dipole_e_Å": 0.03}, {"state": "the path's end", "is": "a minimum", "energy_eV": -6.03, "lengths_Å": {"F66–N65": 3.59, "Ni49–F66": 4.01}, "bonded_neighbours_Å": {"Ni49": "N65 1.79, 9 Ni at 2.40 to 2.59", "N65": "F68 1.41, Ni49 1.79, Ni53 1.79, Ni54 1.85", "F66": "Ni51 2.01, Ni52 2.01, Ni56 2.02"}, "bader_charges_e": {"Ni49": 0.18, "N65": -0.43, "F66": -0.69, "sum over the atoms from the gas": -2.12}, "moments_muB": {"cell": 49.76, "Ni49": 0.45, "N65": 0.08, "F66": 0.08}, "work_function_eV": 5.62, "dipole_e_Å": -0.3, "other_bonds_since_the_reactants": "Ni49–N65, Ni51–F66, Ni52–F66, Ni53–N65, Ni54–N65, Ni54–F67, Ni55–F67, Ni56–F66 and 1 more formed, and N65–F67 parted"}]}, "structures": {"about": "Positions in Å of the reacting groups and the atoms that hold them, with the vacuum along +z. The minima and saddles are r²SCAN+rVV10's. The slab is periodic in its plane, so two bonded atoms may be printed a cell apart.", "the path's start": "Ni49 0.01 5.65 12.15; Ni51 2.46 1.41 11.97; Ni52 1.25 3.51 11.97; Ni53 2.48 5.65 11.96; Ni54 1.24 7.80 11.97; Ni55 0.01 9.90 11.97; Ni56 3.69 3.53 11.97; Ni59 2.46 9.90 11.97; N65 0.01 5.66 14.10; F66 0.61 4.57 14.74; F67 0.64 6.73 14.74; F68 -1.24 5.68 14.74", "the saddle": "Ni49 0.00 5.66 12.13; Ni51 2.46 1.41 11.98; Ni52 1.24 3.51 12.00; Ni53 2.49 5.66 11.95; Ni54 1.24 7.80 11.96; Ni55 0.01 9.90 11.98; Ni56 3.69 3.53 11.97; Ni59 2.45 9.90 11.97; N65 0.10 5.50 13.96; F66 0.85 4.21 14.41; F67 0.81 6.43 14.71; F68 -1.05 5.35 14.72", "the path's end": "Ni49 -0.07 5.62 12.04; Ni51 2.44 1.36 12.01; Ni52 1.18 3.52 12.02; Ni53 2.52 5.66 12.01; Ni54 1.23 7.73 12.15; Ni55 0.01 9.91 12.01; Ni56 3.72 3.55 12.03; Ni59 2.49 9.93 12.02; N65 1.23 6.17 13.14; F66 2.44 2.81 13.41; F67 1.23 9.30 13.46; F68 1.24 6.17 14.55"}, "notes_on_the_results": {"doubts": ["By the path's end, N65–F67 parted too. The search didn't ask for that, and the energies include it."]}, "run_times": ["search for the step's paths with the learned potential PET-MAD and D3(BJ) (68 atoms): 1,108 s on 16 vCPUs (AMD EPYC).", "starts for a second search with the learned potential PET-MAD and D3(BJ) (68 atoms): 324 s on 8 vCPUs (AMD EPYC).", "searches for saddles and their ends with a learned potential, and not DFT (68 atoms): 49 s on one shared H100.", "r²SCAN+rVV10 relaxation, with the learned potential PET-MAD choosing the steps, 15 runs (64 to 68 atoms): 987 to 10,599 s each on 16 vCPUs (AMD EPYC 9755, Intel Xeon, Intel Xeon 6975P-C, Intel Xeon Platinum 8259CL, Intel Xeon Platinum 8488C).", "r²SCAN+rVV10 single point, with a search for lower electronic states, 18 runs (64 to 68 atoms): 381 to 1,414 s each on 16 vCPUs (AMD EPYC, AMD EPYC 9755, Intel Xeon, Intel Xeon 6975P-C, Intel Xeon Platinum 8259CL, Intel Xeon Platinum 8488C).", "r²SCAN+rVV10 relaxation of a molecule in the DFT code, with the learned potential PET-MAD choosing the steps (4 atoms): 17 s on 8 vCPUs (AMD EPYC).", "r²SCAN+rVV10 single point of a molecule in the DFT code, with a search for lower electronic states (4 atoms): 14 s on 8 vCPUs (AMD EPYC).", "r²SCAN+rVV10 search for saddles and their ends in the DFT code, with the learned potential PET-MAD choosing the steps (68 atoms): 11,413 s on 16 vCPUs (AMD EPYC).", "rev-vdW-DF2 single point, with a search for lower electronic states, 2 runs (64 to 68 atoms): 222 to 326 s each on 16 vCPUs (AMD EPYC 9755, Intel Xeon).", "RPBE single point, with a search for lower electronic states, 2 runs (64 to 68 atoms): 218 to 416 s each on 16 vCPUs (AMD EPYC 9755, Intel Xeon).", "rev-vdW-DF2 single point of a molecule in the DFT code, with a search for lower electronic states (4 atoms): 11 s on 8 vCPUs (AMD EPYC).", "RPBE single point of a molecule in the DFT code, with a search for lower electronic states (4 atoms): 6 s on 8 vCPUs (AMD EPYC).", "rev-vdW-DF2 single points on 3 structures in the DFT code, with a search for lower electronic states (68 atoms): 782 s on 16 vCPUs (AMD EPYC 9755).", "RPBE single points on 3 structures in the DFT code, with a search for lower electronic states (68 atoms): 659 s on 16 vCPUs (Intel Xeon 6975P-C).", "r²SCAN+rVV10 force constants by finite differences in the DFT code, 4 runs (64 to 68 atoms): 499 to 3,229 s each on 16 vCPUs (AMD EPYC, Intel Xeon, Intel Xeon 6975P-C).", "r²SCAN+rVV10 force constants by finite differences in the DFT code (4 atoms): 47 s on 8 vCPUs (AMD EPYC)."]}